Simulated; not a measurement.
{"formula": "BaSnS2", "space_group": "P2_1/c", "property": "relaxed structure and formation energy", "method": {"name": "r²SCAN+rVV10", "program": "dft", "known_error": "On compounds with a large volume per atom in our tests, it missed measured formation enthalpies by 0.06 eV per atom and volumes by 1.7% on average. Its competing phases and elements may have used any of our builds. Put on one zero, their energies agreed within 0.13 meV per atom in nine of ten, but about one magnetic run in fifty ended in another state."}, "notes": ["A learned potential took the relaxation's first steps, and DFT finished it. No distortion of lower symmetry was looked for, except any that an order of spins or orbitals brings, so the crystal may be unstable against one.", "The values with spin–orbit coupling rest on a further run, with no atom moved. All the others leave it out.", "The hull is built from a list of measured and predicted phases of these elements, in the same method. Most of those were relaxed by a learned potential and then loosely by DFT, which in a few left the potential's cell as it was.", "A label such as S1 counts that element's sites, in the structure's order.", "The formation energy is relative to bcc Ba, grey Sn and orthorhombic S₈.", "Our list of phases has no other structure of this formula, so none was compared.", "The gap in r²SCAN+rVV10 is typically 20 to 30% too narrow, by our tests."], "structure": {"cell": {"a": 6.102, "b": 12.155, "c": 6.262, "beta": 97.26}, "sites": [["Ba", "4e", 0.063, 0.1188, 0.2594], ["Sn", "4e", 0.4527, 0.6317, 0.6979], ["S", "4e", 0.1311, 0.125, 0.7669], ["S", "4e", 0.4221, 0.6605, 0.1061]], "relaxed_in": "r²SCAN+rVV10", "before_relaxation": {"source": "a measured one from the Crystallography Open Database", "space_group": "P2_1/c", "cell": {"a": 6.085, "b": 12.14, "c": 6.236, "beta": 97.06}, "sites": [["Ba", "4e", 0.0567, 0.1204, 0.2589], ["Sn", "4e", 0.4588, 0.6307, 0.6982], ["S", "4e", 0.1249, 0.1239, 0.7668], ["S", "4e", 0.4301, 0.6619, 0.1084]]}}, "values": {"formation_energy_eV_per_atom": -1.531, "energy_above_hull_meV_per_atom": 0, "cohesive_energy_eV_per_atom": 4.49, "band_gap_eV": 2.02, "gap_is_direct": false, "least_direct_gap_eV": 2.16, "density_g_per_cm3": 4.62, "volume_Å3_per_atom": 28.8, "magnetic_order": "none", "formation_energy_with_spin_orbit_eV_per_atom": -1.527, "band_gap_with_spin_orbit_eV": 2.0, "least_direct_gap_with_spin_orbit_eV": 2.15, "dimensions_of_bonding": 3, "is_polar": false, "nearest_neighbours_Å": {"Sn–S": 2.52, "Ba–S": 3.14}, "neighbours": {"Ba": "6 S at 3.14 to 3.22 Å", "Sn": "3 S (1 at 2.52, 1 at 2.59 and 1 at 2.61 Å) [SnS₃ trigonal pyramid]", "S1": "1 Sn at 2.52 Å and 4 Ba at 3.14 to 3.19 Å", "S2": "2 Sn at 2.59 and 2.61 Å (110° apart) and 2 Ba at 3.19 and 3.22 Å"}, "shortest_distances_of_other_pairs_Å": {"Ba–Sn": 3.91}, "lowest_mixture_of_other_formulas": [{"formula": "BaSn2S3", "space_group": "P2_1/m", "share_of_atoms": 0.75, "formation_energy_eV_per_atom": -1.204, "structure_is_from": "the Materials Project"}, {"formula": "BaS", "space_group": "Fm-3m", "share_of_atoms": 0.25, "formation_energy_eV_per_atom": -2.448, "structure_is_from": "the Materials Project"}], "energy_above_that_mixture_meV_per_atom": -15}, "measured": ["Measured at an unlisted temperature: a = 6.085 Å, b = 12.140 Å, c = 6.236 Å and β = 97.06° (Iglesias and Steinfink, Acta Crystallographica B 29, 1480, 1973; COD 2106986). The relaxed volume is 0.8% larger. In the measured cell, the relaxed fractional coordinates put every atom within 0.06 Å of its measured place.", "The measured band gap is 2.4 eV, a direct gap, at an unstated temperature, by diffuse reflectance and photoluminescence, taken here to be of the form with space group P2_1/c (Gunatilleke et al., Physica Status Solidi – Rapid Research Letters, 2022).", "The measured Debye temperature is 198 K, from the low-temperature heat capacity, on a polycrystal (Gunatilleke et al., Physica Status Solidi (RRL) – Rapid Research Letters, 2022).", "A measured gap includes the effects of vibrations and of spin–orbit coupling, which usually narrow it, and an optical one is lower again by the exciton's binding. Where the gap is indirect, a value that isn't said to be direct or indirect may be the lowest direct gap.", "Measured: band gap 2.4 eV (monoclinic).", "Measured: density 4.65 g/cm³ (monoclinic, calculated from X-ray cell).", "Measured: density 4.6298 g/cm³ (monoclinic, X-ray density).", "Measured: volume 28.57 Å³/atom (diffraction)."], "notes_on_the_results": {"notes": ["Through its 6 S, Ba shares edges with 4 Ba and 2 Sn, and corners with 6 Ba (Ba–S–Ba 144 to 165°) and 4 Sn. Through its 3 S, Sn shares edges with 2 Ba, and corners with 4 Ba and 2 Sn (Sn–S–Sn 110°).", "No moments survive from a start with parallel spins.", "The band gap is indirect, from a point near k = (0.46, 0, −0.36) to the zone-boundary point k = (0.5, 0, 0). The least direct gap lies at the zone-boundary point k = (0.5, 0, 0). Here k is in the reciprocal axes of the conventional cell."]}, "run_times": {"relaxation_and_ground_state": ["r²SCAN+rVV10 single point, 2 runs (16 atoms): 6 s (16 k-points) and 14 s (18 k-points, spin-polarised) on 4 vCPUs (AMD EPYC).", "r²SCAN+rVV10 single point (16 atoms, 84 k-points): 10 s on 16 vCPUs (AMD EPYC).", "r²SCAN+rVV10 relaxation (16 atoms, 18 k-points, 7 steps): 12 s on 16 vCPUs (AMD EPYC).", "r²SCAN+rVV10 single point with band energies, 3 runs (16 atoms, 20 k-points): from 6 s (bands at 33 k-points) to 13 s (bands at 64 k-points) on 16 vCPUs (AMD EPYC), summing to 28 s.", "r²SCAN+rVV10 single point with band energies (16 atoms, 20 k-points, bands at 11 k-points): 14 s on 4 vCPUs (AMD EPYC).", "r²SCAN+rVV10+SOC single point with band energies (16 atoms, 16 k-points, bands at 14 k-points): 16 s on 16 vCPUs (AMD EPYC).", "Together these used 20 vCPU-minutes."]}}